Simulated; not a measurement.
{"formula": "BaSr5Te6", "space_group": "C2/m", "property": "large polarons", "method": {"name": "r²SCAN+rVV10, by Fröhlich's model and Feynman's solution of it, from the band masses, the Born charges and the vibrations at Γ, with the response to a field in r²SCAN", "program": "dft", "known_error": "In our tests on six simple semiconductors and halides, the electrons' coupling lay within 20% of the value that follows from measurements in five (listed by Devreese, arXiv:cond-mat/0004497) and was half of it in CuCl (whose measured phonon we took from memory), and holes, edges of d or f bands and compounds of Pb, Bi or Po weren't tested."}, "notes": ["Spin–orbit coupling is left out. Where an edge is made of the levels of Te, other than s levels, it can change that carrier's mass severalfold, and the other values change with the mass.", "Masses are in electron masses, at the polar phonons' energy from each band edge, and α is the Fröhlich coupling. The model leaves out short-range forces, which can trap a carrier whatever its α.", "Here k is in the reciprocal vectors of the cell that is given.", "The remaining notes are on the crystal's structure and ground state.", "The gap in r²SCAN+rVV10 is typically 20 to 30% too narrow, by our tests.", "With spin–orbit coupling a gap in r²SCAN+rVV10 is usually too narrow, so it needn't be nearer the real one than the gap without."], "caution": "Some of these results are doubtful; see the notes after them.", "values": {"electron_frohlich_coupling": null, "electron_polaron_binding_meV": null, "electron_polaron_mass_m_e": null, "hole_frohlich_coupling": 1.74, "hole_polaron_binding_meV": 35, "hole_polaron_mass_m_e": 0.86, "mean_longitudinal_polar_phonon_meV": 20}, "structure": {"cell": {"a": 8.24, "b": 14.271, "c": 8.238, "beta": 109.49}, "sites": [["Ba", "2a", 0, 0, 0], ["Sr", "2d", 0, 0.5, 0.5], ["Sr", "4g", 0, 0.3328, 0], ["Sr", "4h", 0, 0.1651, 0.5], ["Te", "4i", 0.2562, 0, 0.746], ["Te", "8j", 0.2446, 0.3296, 0.7455]], "relaxed_in": "r²SCAN+rVV10", "starting_structure": "a calculated one from the Alexandria database"}, "ground_state": {"method": "r²SCAN+rVV10", "program": "dft", "energy_above_hull_meV_per_atom": 7, "magnetic_order": "none"}, "notes_on_the_results": {"notes": ["ε∞ is 5.38 and ε₀ is 10.4, and 1/ε∞ − 1/ε₀, as a mean over directions, is 0.0901. The longitudinal polar modes that screen most lie at about 20 meV.", "Electrons, at the zone-boundary point k = (0.5, 0.5, −0.5): the conductivity mass is 0.36, and α uses ⟨√m⟩² = 0.40. Summed over the polar modes, α is 1.48, and with a mean phonon of 20 meV the length √(ħ/2mω) is 21.9 Å. The polaron is bound by 30.2 meV, and its mass is 0.49. With the band's anisotropy, the coupling is taken to add to the polaron's mass as α = 1.69 would in a round band. By direction and band, the masses run from about 0.26 to 1.2 or more, so one mass stands for them only roughly. None of these numbers for the electrons counts as a value, since in r²SCAN+rVV10 another valley at the zone-boundary point k = (0, 1, 0), or a flat stretch of the band, lies within 0.05 eV of their edge, and the model leaves that out.", "Holes, at Γ: the conductivity mass is 0.62, and α uses ⟨√m⟩² = 0.54, over 3 bands. Summed over the polar modes, α is 1.74, and with a mean phonon of 20 meV the length √(ħ/2mω) is 18.8 Å. The polaron is bound by 35.4 meV, and its mass is 0.86. The bands' mixing, which is left out, would make the polaron heavier. By direction and band, the masses run from about 0.19 to 0.96 or more, so one mass stands for them only roughly."]}, "run_times": {"this_property": ["r²SCAN+rVV10 finite-difference Γ-point phonons with their ground state (12 atoms, 36 k-points): 1.9 min on 16 vCPUs (AMD EPYC).", "r²SCAN DFPT permittivity and Born charges with their ground state (12 atoms, 36 k-points, further k-points of its own for the field's response): 65 s on 16 vCPUs (AMD EPYC).", "r²SCAN+rVV10 single point with band energies, 2 runs (12 atoms, 3×3×3 k-mesh): 22 s (bands at 105 k-points) and 23 s (bands at 189 k-points) on 16 vCPUs (AMD EPYC).", "r²SCAN+rVV10 single point with band energies, 2 runs (12 atoms, 3×3×3 k-mesh, bands at 15 k-points): 19 to 23 s each on 4 vCPUs (AMD EPYC).", "Together these used 63 vCPU-minutes."]}}